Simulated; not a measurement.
{"step": "MoO2F2* + B* → MoO2F* + BF*", "face": "Mo(110)", "about": "Part of a network of reactions for the thermal atomic layer deposition of Mo on itself. The slab was cut from the crystal at rev-vdW-DF2's lattice (a = 3.149 Å), and is 6.7 Å thick, with its lowest 50% of atoms held. In rev-vdW-DF2's tests of this slab with Cl, CO and an adatom, a finer k-mesh than the energies' moved an energy of adsorption by up to 0.03 eV (1.5%), a wider cell (where the site was the same) by 0.02 eV (0.8%), and more held layers by 0.02 eV (0.9%), where the percentages are of those energies' mean size. ", "method": "Plane-wave PAW DFT in our DFT code. rev-vdW-DF2 made the structures and vibrations, from starts that learned potentials proposed, and r²SCAN+rVV10, optB88-vdW and RPBE are single points on those structures. optB88-vdW is close kin to rev-vdW-DF2, so their agreement shows little, and RPBE has no dispersion, so it binds large fragments too weakly. A star marks what is adsorbed. Each fragment is alone in its cell on a clean face, where a film that grows is crowded and rough. Energies are electronic, with no zero-point energy unless they say so. The slab is Mo64, with its lowest 32 atoms held, in a cell of 1.12 nm² by 25 Å, with a dipole correction. Its k-mesh is 2×2 shifted for structures and 3×3 for energies, which are extrapolated from a Gaussian smearing of 0.2 eV. Each energy had a search for lower electronic states. rev-vdW-DF2's also tested for a magnet, and the other methods have spin only where it found one. Wavenumbers are with the slab held still, so by the reduced mass the stretch of a bond to one of its atoms is too low, by up to about half where that atom is much the lighter. Reactants and products are each at their lowest found, and apart, from runs that aren't among those timed here. For a metal complex that any cycle doses, a whole silane, H2, O2, O3 and N2O, that is only among the forms in which it lands from the gas. Atoms count as bonded within 1.22 times the sum of their covalent radii plus 0.1 Å, and hollows of different stacking aren't told apart.", "search": "The learned potential PET-MAD began 18 scans and 40 guesses with the bonds half made, and refined the lowest, which it also tried at 24 other places. Another learned potential climbed from 32 copies of the lowest tops. DFT tried 3 of the lowest paths, and a lower one may exist. Moves between sites and conformers are taken to be faster than the step. One calculator jumped between all these structures, which is the likely cause of any warning on its trajectory's energy.", "known_errors": ["Against 15 barriers of small molecules on Ru, Rh, Ir and NiAl, derived from measurements (three are those of functionals that match molecular beams, one of them RPBE), the mean absolute error was 0.41 eV (46% of the mean size) in rev-vdW-DF2, 0.50 (55%) in r²SCAN+rVV10, 0.35 (39%) in optB88-vdW and 0.16 (18%) in RPBE. On average rev-vdW-DF2 put the 7 from the gas 0.56 eV (77%) too low, the 5 splittings on the surface 0.29 eV (31%) too low and the 3 recombinations 0.28 eV (22%) too high. In rev-vdW-DF2, 29 differences between them of over 0.2 eV (0.87 on average) were 58% off, and 86% had the right sign. So rev-vdW-DF2 missed our pass mark (0.2 eV and 25%, with differences under 50% off and 85% right in sign). RPBE met it. Trends between faces are barely tested. No measured case had a halogen, a precursor or a large ligand, or was on Mo or a silicide.", "In all 26 whole reactions that were checked against tabulated enthalpies (of metal halides, carbonyls and RuO₄), all four methods put the way from the gaseous precursor to the film too far uphill, by a mean 1.6 to 1.9 eV a molecule (47% to 57% of the mean size). Their spread doesn't show this error, and how it's shared among the steps is unknown.", "A random 162 steps were searched again on PET-MAD alone, about three times as hard and from another seed. In rev-vdW-DF2 its top was over 0.1 eV lower (about 14% of a typical barrier) in 24, and that much higher in 11. Only 10 of the lower ones were converged saddles that lead to the products, and those were at most 0.5 eV lower.", "As a test of the program alone, VASP made r²SCAN+rVV10 single points on the same structures for 1099 steps of smaller fragments without spin. Its barriers differed from our DFT code's by a mean 0.004 eV (0.6% of their mean size), and by at most 0.03."], "outcome": "The top is a saddle that was converged on DFT's forces, with a negative curvature along its mode. DFT relaxations from its two sides gave the structures before and after it. Those could stop at 0.05 eV/Å, so either may be a shelf and no true minimum.", "top_above_the_reactants_eV": {"rev-vdW-DF2": 0.41, "r²SCAN+rVV10": 0.5, "optB88-vdW": 0.44, "RPBE": 0.45, "range": "0.09 eV, 20% of their mean size (0.09 eV without RPBE)"}, "reaction_energy_eV": {"rev-vdW-DF2": -0.64, "r²SCAN+rVV10": -0.55, "optB88-vdW": -0.62, "RPBE": -0.71, "range": "0.16 eV, 25% of their mean size (0.09 eV without RPBE)", "signs": "agree"}, "rates": {"about": "By transition-state theory, at kT/h over the highest in free energy of the top and the two sides, with no tunnelling, diffusion or count of equivalent paths. Where two fragments meet, a constant is per site, and is to be multiplied by both coverages. The adsorbate's atoms vibrate harmonically on a rigid slab, with imaginary modes and those under 50 cm⁻¹ raised to that, which understates the entropy of what is loosely bound.", "°C": [200, 300, 400], "forward": {"rev-vdW-DF2_zero_point_change_to_the_top_eV": -0.01, "rev-vdW-DF2_prefactor_over_the_top_at_300_°C_per_s": "3.6e+12", "log10_rate_constant_per_s": {"rev-vdW-DF2": [8.3, 9.0, 9.6], "r²SCAN+rVV10": [7.3, 8.2, 8.9], "optB88-vdW": [7.9, 8.7, 9.3], "RPBE": [7.8, 8.7, 9.3], "range": [1.0, 0.8, 0.7], "range_without_RPBE": [1.0, 0.8, 0.7]}}, "backward": {"rev-vdW-DF2_zero_point_change_to_the_top_eV": 0.01, "rev-vdW-DF2_prefactor_over_the_top_at_300_°C_per_s": "4.2e+11", "log10_rate_constant_per_s": {"rev-vdW-DF2": [0.5, 2.4, 3.7], "r²SCAN+rVV10": [0.3, 2.3, 3.6], "optB88-vdW": [0.3, 2.3, 3.6], "RPBE": [-0.8, 1.4, 2.9], "range": [1.3, 1.0, 0.8], "range_without_RPBE": [0.2, 0.1, 0.1]}}}, "in_rev-vdW-DF2": {"apart": {"MoO2F2*": "Mo to 4 Mo; O to 3 Mo (×2)", "B*": "B to 4 Mo", "MoO2F*": "Mo to 4 Mo; O to 3 Mo (×2)", "BF*": "B to 4 Mo"}, "along_the_path": {"before": {"eV_against_the_top_on_the_structures_mesh": -0.96, "parting_Mo1–F3_Å": 1.88, "forming_F3–B6_Å": 3.01, "bonded": "Mo to 3 Mo; O to 3 Mo (×2); B to 4 Mo"}, "top": {"eV_against_the_top_on_the_structures_mesh": 0.0, "parting_Mo1–F3_Å": 2.05, "forming_F3–B6_Å": 1.89, "bonded": "Mo to 3 Mo; O to 3 Mo (×2); B to 3 Mo"}, "after": {"eV_against_the_top_on_the_structures_mesh": -1.0, "parting_Mo1–F3_Å": 3.03, "forming_F3–B6_Å": 1.36, "bonded": "Mo to 4 Mo; O to 2 Mo; O to 3 Mo; B to 3 Mo"}}, "at_the_top": {"bonds_to_the_slab_Å": {"Mo1–Mo(s)": [2.61, 2.9, 2.91], "O4–Mo(s)": [2.08, 2.16, 2.27], "O5–Mo(s)": [2.03, 2.11, 2.24], "B6–Mo(s)": [2.16, 2.32, 2.34]}, "own_bonds_Å": {"Mo1–F2": 1.88, "Mo1–F3": 2.05, "Mo1–O4": 1.98, "Mo1–O5": 2.04, "Mo1–B6": 2.07, "F3–B6": 1.89}, "bader_charge_e": -2.22, "bader_charges_e": {"Mo1": 1.6, "F2": -0.61, "F3": -0.65, "O4": -1.13, "O5": -1.12, "B6": -0.31}, "work_function_eV": {"clean": 4.84, "with_it": 5.43}, "d_band_centre_of_the_bonded_atoms_when_clean_eV": -0.21, "largest_move_of_a_slab_atom_Å": 0.18, "wavenumbers_cm-1": "300i 77 92 126 165 197 227 253 285 296 359 417 432 489 559 566 635 676", "structure_Å": "Mo1 0.00 0.00 2.30; F2 0.49 -1.08 3.76; F3 1.12 1.43 3.24; O4 -1.37 1.15 1.45; O5 -0.51 -1.73 1.36; B6 1.69 0.91 1.52; Mo(s) -1.80 -0.63 0.11; Mo(s) 1.08 -0.82 0.07; Mo(s) 0.15 1.93 0.13; Mo(s) -2.68 1.96 0.05; Mo(s) -0.76 -3.27 0.05; Mo(s) 2.87 1.93 0.03"}}, "notes_on_the_results": {"doubts": ["The minimum just before the top, with the reactants side by side, lies 0.54 eV below them apart, so the barrier from there is that much higher."]}, "run_times": ["a search for a fragment's poses with the learned potential PET-MAD (69 atoms): 888 s on 16 vCPUs (AMD EPYC).", "a search for a step's saddles with the learned potential PET-MAD (70 atoms): 510 s on 16 vCPUs (Intel Xeon).", "rev-vdW-DF2 search for a saddle and its ends in our DFT code, with the learned potential PET-MAD choosing the steps (70 atoms): 1,130 s on 16 vCPUs (Intel Xeon).", "rev-vdW-DF2 relaxation of a slab in our DFT code (64 atoms): 29 s on 16 vCPUs (AMD EPYC).", "rev-vdW-DF2 single point on a slab in our DFT code, with a search for lower electronic states, 3 runs (64 to 70 atoms): 20 to 370 s each on 16 vCPUs (AMD EPYC).", "r²SCAN+rVV10 single point on a slab in our DFT code, with a search for lower electronic states, 2 runs (64 to 70 atoms): 166 to 216 s each on 16 vCPUs (AMD EPYC, Intel Xeon).", "optB88-vdW single point on a slab in our DFT code, with a search for lower electronic states, 2 runs (64 to 70 atoms): 41 to 159 s each on 16 vCPUs (AMD EPYC, Intel Xeon).", "RPBE single point on a slab in our DFT code, with a search for lower electronic states, 2 runs (64 to 70 atoms): 36 to 45 s each on 16 vCPUs (AMD EPYC).", "searches for saddles and their ends with a learned potential, and not DFT (70 atoms): 18 s on one shared H100.", "rev-vdW-DF2 force constants of an adsorbate by finite differences in our DFT code (70 atoms): 403 s on 16 vCPUs (AMD EPYC)."]}